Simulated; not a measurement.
{"material": "amorphous TiZrO₄ on 4H-SiC", "family": "amorphous insulators on GaN and silicon carbide", "design": {"channel": "4H-SiC", "host": "Zr", "guest": "Ti", "share": 0.5, "nitrogen": 0}, "what": "one cell of amorphous TiZrO₄", "formula": "Ti17Zr17O68", "method": "Quenched from the melt with the learned potential PET-MAD, which also gave the vibrations, and relaxed with its cell in r²SCAN (our DFT code). The gap with vibrations is from one snapshot, so its difference from the gap at rest is noisy. A gap is at Γ. It passes over one filled level for every 20 anions, and up to as many empty ones that are spread over fewer than ten atoms. The optical permittivity is from r²SCAN in VASP.", "check_against_measurements": {"summary": "Barriers for holes were compared with 18 photoemission values from three groups, mostly of simple oxides on GaN. A change of insulator within one group's values was 0.63 eV off, against 1.03 eV for predicting no change, but among the metal oxides alone it was hardly better than predicting no change. Barriers for electrons failed the same check (1.6 eV off, no better than no change), and oxynitrides, the interface's own dipole and the other properties are unchecked.", "properties": {"barrier for holes": {"bar": "missed, with an error in a change of 0.63 eV, where 0.5 was allowed and predicting no change gives 1.03", "least_change_taken_as_resolved": "0.65 eV"}}, "failed": {"barrier for electrons": "an error in a change of 1.63 eV, against a bar of 0.50 and 1.60 for predicting no change"}}, "caveats": ["The hybrid's gaps of these glasses can miss those of real films by about 2 eV either way. Silica's is 9.9 eV against a measured 8.9 (Afanas'ev and Stesmans, 2000), and MgO's barriers on GaN are 2.3 eV for holes and 0.1 for electrons, against a measured 1.2 and 2.8 (Supardan and colleagues, 2019)."], "caution": "Some of these results are doubtful; see the notes after them.", "quench_ps": 14.1, "partly_crystallised": false, "density_g_cm3": 4.428, "optical_permittivity_zz": 4.793, "gap_ev": {"r2scan": 3.566, "hse06": 4.782, "dielectric_dependent_pbe0": 5.147, "dielectric_dependent_pbe0_with_vibrations": 4.711}, "cations": {"Ti": {"anions_around": 5.588, "median_bond_angstrom": 1.933}, "Zr": {"anions_around": 6.412, "median_bond_angstrom": 2.129}}, "largest_force_left_ev_angstrom": 0.03, "structure_from_learned_potential": {"lattice_angstrom": [[10.881, 0.0, 0.0], [0.0, 10.881, 0.0], [0.0, 0.0, 10.881]], "sites_fractional": [["O", 0.297, 0.3959, 0.5575], ["O", 0.1512, 0.4203, 0.2744], ["O", 0.7409, 0.7492, 0.0744], ["O", 0.8736, 0.404, 0.3374], ["Zr", 0.4236, 0.3722, 0.7037], ["Zr", 0.2468, 0.5801, 0.223], ["O", 0.4064, 0.9936, 0.8006], ["Zr", 0.714, 0.1611, 0.1591], ["O", 0.4063, 0.3469, 0.3541], ["O", 0.9827, 0.7366, 0.0179], ["Ti", 0.9568, 0.0793, 0.3082], ["O", 0.0821, 0.9706, 0.3308], ["Zr", 0.9908, 0.3579, 0.2011], ["O", 0.1192, 0.9478, 0.7881], ["O", 0.6386, 0.3221, 0.1659], ["Ti", 0.8423, 0.5487, 0.4088], ["Ti", 0.4449, 0.5146, 0.438], ["Zr", 0.1602, 0.7983, 0.6462], ["O", 0.9894, 0.4702, 0.7933], ["Ti", 0.5223, 0.04, 0.6145], ["O", 0.2474, 0.3732, 0.7808], ["Zr", 0.0503, 0.1631, 0.9402], ["O", 0.2525, 0.1623, 0.9014], ["Ti", 0.4822, 0.3712, 0.2035], ["O", 0.998, 0.8446, 0.5484], ["O", 0.5515, 0.106, 0.2584], ["O", 0.9154, 0.0827, 0.474], ["O", 0.3866, 0.5301, 0.8625], ["O", 0.8328, 0.6198, 0.868], ["O", 0.4124, 0.1862, 0.6551], ["O", 0.3571, 0.4551, 0.1164], ["O", 0.9456, 0.5197, 0.0916], ["O", 0.1168, 0.7042, 0.2308], ["Ti", 0.8771, 0.7076, 0.1565], ["O", 0.1769, 0.5443, 0.9779], ["O", 0.9117, 0.829, 0.2612], ["O", 0.5329, 0.8653, 0.6457], ["O", 0.6511, 0.1046, 0.0003], ["O", 0.4337, 0.7499, 0.9552], ["O", 0.7663, 0.6249, 0.2779], ["Zr", 0.2839, 0.3583, 0.969], ["Zr", 0.9501, 0.2062, 0.6082], ["Ti", 0.7604, 0.0594, 0.8495], ["Ti", 0.4834, 0.8395, 0.8127], ["O", 0.5095, 0.5056, 0.5997], ["O", 0.7712, 0.0406, 0.295], ["O", 0.4572, 0.9982, 0.4525], ["Zr", 0.8337, 0.9258, 0.5685], ["O", 0.2044, 0.8061, 0.4466], ["Ti", 0.3973, 0.0896, 0.1977], ["Zr", 0.2593, 0.9863, 0.4256], ["O", 0.7778, 0.8005, 0.6954], ["O", 0.2868, 0.1479, 0.3148], ["O", 0.3183, 0.9333, 0.2411], ["O", 0.7071, 0.8349, 0.4632], ["O", 0.5855, 0.5652, 0.0552], ["O", 0.064, 0.0051, 0.0299], ["O", 0.5975, 0.6848, 0.7875], ["Zr", 0.6232, 0.7075, 0.5844], ["Ti", 0.2741, 0.6785, 0.8931], ["O", 0.1847, 0.1423, 0.5322], ["O", 0.6347, 0.8986, 0.8793], ["O", 0.4511, 0.3043, 0.8825], ["Ti", 0.3545, 0.8436, 0.1026], ["O", 0.1057, 0.3075, 0.0391], ["O", 0.8216, 0.3206, 0.6548], ["O", 0.0539, 0.3516, 0.5327], ["O", 0.6348, 0.4425, 0.8124], ["Ti", 0.7646, 0.7829, 0.87], ["Zr", 0.131, 0.4555, 0.6605], ["O", 0.901, 0.191, 0.1601], ["O", 0.0519, 0.2167, 0.3245], ["O", 0.9765, 0.6341, 0.4141], ["O", 0.3036, 0.58, 0.3925], ["O", 0.1062, 0.7124, 0.8279], ["O", 0.3951, 0.699, 0.1826], ["Zr", 0.2158, 0.2937, 0.4126], ["O", 0.6146, 0.1123, 0.7699], ["O", 0.8493, 0.0581, 0.7001], ["Ti", 0.0045, 0.5808, 0.9408], ["O", 0.3993, 0.228, 0.0972], ["Zr", 0.5942, 0.6759, 0.2099], ["O", 0.2758, 0.9469, 0.6107], ["O", 0.7677, 0.5692, 0.5714], ["O", 0.8735, 0.909, 0.8939], ["O", 0.8661, 0.1724, 0.9099], ["O", 0.2192, 0.8101, 0.0078], ["Zr", 0.2388, 0.0964, 0.7172], ["Ti", 0.0578, 0.8726, 0.9318], ["Zr", 0.4816, 0.1246, 0.9158], ["Ti", 0.0528, 0.787, 0.3642], ["O", 0.1575, 0.6191, 0.6094], ["Ti", 0.6185, 0.9679, 0.3649], ["O", 0.5402, 0.5081, 0.2867], ["O", 0.3275, 0.7515, 0.7509], ["O", 0.535, 0.6695, 0.4304], ["O", 0.4257, 0.9929, 0.049], ["O", 0.5778, 0.859, 0.2503], ["Ti", 0.5488, 0.5618, 0.8986], ["O", 0.6631, 0.0531, 0.5347], ["Zr", 0.798, 0.4801, 0.736], ["O", 0.0693, 0.1907, 0.7493]]}, "structure_after_r2scan": {"lattice_angstrom": [[10.751, 0.194, 0.176], [0.194, 11.156, 0.066], [0.176, 0.066, 10.801]], "sites_fractional": [["O", 0.2855, 0.3857, 0.5571], ["O", 0.1562, 0.4253, 0.2798], ["O", 0.7384, 0.7512, 0.0837], ["O", 0.8733, 0.4108, 0.3406], ["Zr", 0.4134, 0.3469, 0.6937], ["Zr", 0.2592, 0.5785, 0.2337], ["O", 0.3902, 0.9809, 0.8052], ["Zr", 0.7325, 0.1599, 0.1242], ["O", 0.4118, 0.3435, 0.3511], ["O", 0.9807, 0.7412, 0.0193], ["Ti", 0.9584, 0.093, 0.3086], ["O", 0.0759, 0.9762, 0.331], ["Zr", 0.9968, 0.3697, 0.2029], ["O", 0.1113, 0.9349, 0.7796], ["O", 0.6459, 0.3129, 0.1478], ["Ti", 0.8511, 0.5524, 0.4127], ["Ti", 0.4632, 0.5037, 0.4376], ["Zr", 0.1648, 0.7946, 0.6392], ["O", 0.9906, 0.4746, 0.8032], ["Ti", 0.516, 0.0357, 0.6058], ["O", 0.2417, 0.3827, 0.7865], ["Zr", 0.0349, 0.1722, 0.9608], ["O", 0.2508, 0.1595, 0.8994], ["Ti", 0.4911, 0.3693, 0.2017], ["O", 0.9982, 0.8466, 0.5436], ["O", 0.56, 0.1027, 0.2409], ["O", 0.9084, 0.0955, 0.4745], ["O", 0.3864, 0.5307, 0.8703], ["O", 0.8343, 0.6282, 0.8695], ["O", 0.3967, 0.17, 0.652], ["O", 0.3654, 0.4537, 0.1165], ["O", 0.947, 0.5317, 0.0997], ["O", 0.1409, 0.7149, 0.2299], ["Ti", 0.8775, 0.7058, 0.1598], ["O", 0.1782, 0.5504, 0.9865], ["O", 0.9173, 0.823, 0.2615], ["O", 0.5327, 0.8695, 0.6399], ["O", 0.6296, 0.0951, 0.9917], ["O", 0.4299, 0.7451, 0.9521], ["O", 0.7675, 0.6304, 0.2884], ["Zr", 0.2871, 0.3638, 0.9703], ["Zr", 0.9538, 0.2087, 0.6128], ["Ti", 0.7443, 0.0488, 0.8507], ["Ti", 0.4748, 0.834, 0.8072], ["O", 0.5221, 0.4473, 0.5879], ["O", 0.7862, 0.0497, 0.2724], ["O", 0.4578, 0.001, 0.4416], ["Zr", 0.8366, 0.9389, 0.5672], ["O", 0.2083, 0.8102, 0.4444], ["Ti", 0.3997, 0.0886, 0.1954], ["Zr", 0.2539, 0.9882, 0.4258], ["O", 0.7834, 0.8119, 0.696], ["O", 0.2897, 0.1477, 0.3221], ["O", 0.3125, 0.9376, 0.2424], ["O", 0.722, 0.8429, 0.4604], ["O", 0.5885, 0.578, 0.0561], ["O", 0.0598, 0.0074, 0.0246], ["O", 0.5974, 0.6829, 0.7737], ["Zr", 0.6427, 0.7241, 0.5784], ["Ti", 0.2734, 0.675, 0.8947], ["O", 0.1647, 0.1408, 0.5423], ["O", 0.6262, 0.8907, 0.8774], ["O", 0.4492, 0.2972, 0.8734], ["Ti", 0.3431, 0.8442, 0.1064], ["O", 0.1096, 0.3174, 0.0389], ["O", 0.8285, 0.3259, 0.6718], ["O", 0.0473, 0.3572, 0.5379], ["O", 0.647, 0.4493, 0.8377], ["Ti", 0.7646, 0.7853, 0.8688], ["Zr", 0.1286, 0.4599, 0.6593], ["O", 0.9208, 0.2072, 0.1475], ["O", 0.053, 0.2268, 0.3258], ["O", 0.9882, 0.6333, 0.4042], ["O", 0.3168, 0.5748, 0.4011], ["O", 0.1053, 0.7071, 0.8302], ["O", 0.3991, 0.7046, 0.1862], ["Zr", 0.2118, 0.2929, 0.4137], ["O", 0.5996, 0.0968, 0.7618], ["O", 0.8447, 0.0643, 0.7048], ["Ti", 0.0085, 0.588, 0.94], ["O", 0.3936, 0.2236, 0.0947], ["Zr", 0.5966, 0.678, 0.2122], ["O", 0.278, 0.9452, 0.6069], ["O", 0.7781, 0.5757, 0.5769], ["O", 0.866, 0.9097, 0.8985], ["O", 0.8429, 0.1545, 0.9391], ["O", 0.2146, 0.8139, 0.0024], ["Zr", 0.2229, 0.083, 0.724], ["Ti", 0.0537, 0.8738, 0.9327], ["Zr", 0.4595, 0.117, 0.9104], ["Ti", 0.0543, 0.7881, 0.3614], ["O", 0.152, 0.6204, 0.6069], ["Ti", 0.622, 0.9782, 0.3533], ["O", 0.5511, 0.5019, 0.2813], ["O", 0.3287, 0.7462, 0.7461], ["O", 0.5472, 0.6533, 0.4453], ["O", 0.4171, 0.9873, 0.0501], ["O", 0.5821, 0.8574, 0.2606], ["Ti", 0.5476, 0.5708, 0.9005], ["O", 0.6608, 0.0529, 0.5221], ["Zr", 0.7994, 0.4853, 0.7441], ["O", 0.0535, 0.1841, 0.7688]]}, "notes_on_the_results": {"known_limit": "Against 12 measured cases on GaN and SiC, ten of this method's conduction edges were within about 0.8 eV, as often high as low. MgO's was about 3 eV too low, and that of an oxide of Al and Ti 1.5 eV too high. So a change in the barrier for electrons between insulators was no better than predicting none. "}, "run_times": ["r²SCAN and HSE06 on the channel's crystal in our DFT code (8 atoms): 8 s on 16 vCPUs (Intel Xeon).", "melt, quench and vibrations of the glass with PET-MAD, 6 runs (102 atoms): 2,194 to 2,391 s each on 4 vCPUs (AMD EPYC).", "r²SCAN relaxation of the glass in our DFT code, 6 runs (102 atoms): 197 to 499 s each on 16 vCPUs (AMD EPYC, Intel Xeon).", "levels of the glass in our DFT code, once with HSE06 and twice with dielectric-dependent PBE0, 6 runs (102 atoms): 235 to 351 s each on 16 vCPUs (AMD EPYC, Intel Xeon).", "melt and quench of the insulator on the channel with PET-MAD, 10 runs (276 atoms): 618 to 2,165 s each on 16 vCPUs (AMD EPYC, Intel Xeon).", "r²SCAN relaxation of the stack in our DFT code, 10 runs (372 atoms): 172 to 647 s each on 16 vCPUs (AMD EPYC, Intel Xeon)."]}